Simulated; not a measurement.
{"formula": "Y3RuN", "space_group": "Cmcm", "property": "magnetic moments under pressure", "method": {"name": "r²SCAN, from cells of slightly less and more volume with the shape and atoms relaxed, at 0 K", "program": "dft", "known_error": "In our tests of r²SCAN on three strongly magnetic metals, the net moment's fall with pressure was within 12% of the measured one in two of them, but three times too small in YFe₂, and in 29 crystals whose d ln m/d ln V was 1 or more, another meta-GGA found no magnetic order in half, and typically differed by a factor of two in the rest."}, "caution": "The crystal's structure or ground state is in some doubt; see the notes after the results.", "values": {"log_moment_slope_with_log_volume": 1.25, "hydrostatic_bulk_modulus_GPa": 102}, "structure": {"cell": {"a": 3.548, "b": 12.484, "c": 9.083}, "sites": [["Y", "4c", 0, 0.0612, 0.25], ["Y", "8f", 0, 0.3683, 0.0545], ["Ru", "4c", 0, 0.7361, 0.25], ["N", "4a", 0, 0, 0]], "relaxed_in": "r²SCAN", "starting_structure": "a calculated one from the Alexandria database"}, "ground_state": {"method": "r²SCAN", "program": "dft", "energy_above_hull_meV_per_atom": 112, "magnetic_order": "ferromagnetic", "kind_of_order_is_decided_in_this_method": false}, "notes_on_the_results": {"notes": ["With 2% less and more volume (steps of 0.02 in ln V), and the shape and atoms relaxed, in the same magnetic order, the pressure changes by +2.12 and −1.96 GPa, which is a bulk modulus of 102 GPa. Each 1% of volume changes a by 0.36%, b by 0.31% and c by 0.33%.", "The integral of the spin density's size, which is 0.12 μB per atom, changes by −2.59% when squeezed and by +2.41% when stretched, so d ln m/d ln V is 1.25. The net moment changes by −0.007 and +0.008 μB per formula unit.", "The remaining notes are on the crystal's structure and ground state.", "The magnetic order is undecided, since a rougher run with opposed spins, which are slight within the atomic spheres, ended near or below parallel spins and wasn't followed up. DFT often gives a metal weak moments that the real one lacks, so this one's may not be real."]}, "run_times": {"this_property": ["r²SCAN relaxation in a fixed cell, 6 runs (10 atoms, 432 k-points, spin-polarised): from 47 s (2 steps) to 3.1 min (4 steps) on 16 vCPUs (Intel Xeon), summing to 8.5 min."]}}